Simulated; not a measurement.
{"formula": "PbWO3(SeO3)", "space_group": "P-1", "property": "effective masses", "method": {"name": "r²SCAN without spin–orbit coupling or phonons, as the bare bands' conductivity masses, averaged over each edge's carriers at 300 K", "program": "The DFT code and BoltzTraP2 26.3.1", "known_error": "In our tests against HSE06 with spin–orbit coupling, r²SCAN's mean masses were 8% off for the electrons of 12 semiconductors and 13% off for the holes of nine, which were mostly too light."}, "notes": ["A carrier's mass is the harmonic mean over directions.", "The distance to the next band is the least at one k-point, among the states within 0.1 eV of the edge.", "Spin–orbit coupling on its heavy atoms can change the masses markedly.", "Values are capped at 50 mₑ. A heavier mass is only rough, and the interpolation's noise can make it far too light.", "Coordinates of k are in the reciprocal axes of the conventional cell.", "The remaining notes are on the crystal's structure and ground state.", "The gap in r²SCAN is typically 20 to 30% too narrow, by our tests.", "With spin–orbit coupling a gap in r²SCAN is usually too narrow, so it needn't be nearer the real one than the gap without."], "caution": "The crystal's structure or ground state is in some doubt; see the notes after the results.", "structure": {"cell": {"a": 6.908, "b": 7.243, "c": 10.977, "alpha": 80.39, "beta": 79.71, "gamma": 90.06}, "sites": [["Pb", "2i", 0.1748, 0.2087, 0.1505], ["Pb", "2i", 0.2547, 0.3608, 0.4852], ["W", "2i", 0.3303, 0.0475, 0.7979], ["W", "2i", 0.3319, 0.5451, 0.8006], ["Se", "2i", 0.1143, 0.6915, 0.2189], ["Se", "2i", 0.2092, 0.8579, 0.534], ["O", "2i", 0.0174, 0.1103, 0.8047], ["O", "2i", 0.0242, 0.4784, 0.8207], ["O", "2i", 0.0302, 0.1752, 0.3938], ["O", "2i", 0.0685, 0.6314, 0.3788], ["O", "2i", 0.2344, 0.7886, 0.8221], ["O", "2i", 0.2934, 0.0305, 0.6056], ["O", "2i", 0.2994, 0.059, 0.9567], ["O", "2i", 0.3121, 0.6571, 0.6006], ["O", "2i", 0.3223, 0.4532, 0.9573], ["O", "2i", 0.3565, 0.3139, 0.732], ["O", "2i", 0.4134, 0.3891, 0.2455], ["O", "2i", 0.4182, 0.9964, 0.2383]], "relaxed_in": "r²SCAN", "starting_structure": "a calculated one from the Materials Cloud three-dimensional crystals database, as copied in the data set Massive Atomic Diversity"}, "values": {"electron_mass_mₑ": 1.4, "electron_masses_by_direction_mₑ": {"at 12° from b": 0.83, "at 12° from a": 1.1, "normal to the ab plane": "over 50"}, "electron_density_of_states_mass_mₑ": 3.3, "effective_density_of_conduction_states_at_300_K_per_cm3": 1.5e+20, "conduction_bottom_at": "zone-boundary point k = (0, 0.5, 0.5)", "distance_to_the_next_conduction_band_eV": 0.0, "hole_mass_mₑ": 2.4, "hole_masses_by_direction_mₑ": {"at 18° from the normal to the ab plane": 1.4, "at 4° from b": 2.5, "at 18° from a": 9.6}, "hole_density_of_states_mass_mₑ": 3.1, "effective_density_of_valence_states_at_300_K_per_cm3": 1.3e+20, "valence_top_at": "Γ", "distance_to_the_next_valence_band_eV": 0.17}, "ground_state": {"method": "r²SCAN", "program": "dft", "energy_above_hull_meV_per_atom": 0, "magnetic_order": "none"}, "notes_on_the_results": {"notes": ["Electrons, whose edge lies at the zone-boundary point k = (0, 0.5, 0.5): 0.83 mₑ at 12° from b, 1.15 at 12° from a and 93 normal to the ab plane, with a harmonic mean of 1.44. Their density-of-states mass, with all bands and valleys, is 3.28 mₑ. Two bands meet at the edge, to within 5 meV.", "The remaining notes are on the crystal's structure and ground state.", "The ground state's band edges weren't searched for again with spin–orbit coupling, so its gap with that may be too wide."]}, "run_times": {"this_property": ["r²SCAN single point with band energies, 5 runs (36 atoms, 24 k-points): from 32 s (bands at 61 k-points) to 79 s (bands at 320 k-points) on 16 vCPUs (AMD EPYC), summing to 4.8 min.", "BoltzTraP2, band interpolation and Boltzmann transport (36 atoms, 8 bands, 578 irreducible k-points): 8 s on 4 vCPUs (AMD EPYC).", "Together these used 78 vCPU-minutes."]}}